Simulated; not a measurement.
{"step": "Ni(iPr-dad)2* → Ni(iPr-dad)* + iPr-dad*", "covered_by": "H*, 4 in the cell, or 2.6 a nm²", "abbreviations": {"iPr-dad": "1,4-diisopropyl-1,4-diazabutadiene, C8H16N2"}, "face": "NiSi(111)", "about": "Part of a network of reactions for the thermal atomic layer deposition of NiSi on itself. The slab was cut from the crystal at rev-vdW-DF2's lattice (a = 5.156, b = 3.364, c = 5.600 Å), and is 8.2 Å thick, with its lowest 57% of atoms held and Ni and Si outermost. In rev-vdW-DF2 it had the lowest surface energy, by only 1 to 3%, of 39 endings of 9 low-index faces that aren't polar, each in its smallest cell, at chemical potentials midway between those of the film's equilibria with its two neighbouring solids. In rev-vdW-DF2's tests of this slab with Cl, CO and an adatom, a finer k-mesh than the energies' moved an energy of adsorption by up to 0.01 eV (0.8%), a wider cell (where the site was the same) by 0.009 eV (0.7%), and more held layers by 0.03 eV (2.3%), where the percentages are of those energies' mean size.", "method": "Plane-wave PAW DFT in our DFT code. rev-vdW-DF2 made the structures and vibrations, from starts that learned potentials proposed, and r²SCAN+rVV10, optB88-vdW and RPBE are single points on those structures. optB88-vdW is close kin to rev-vdW-DF2, so their agreement shows little. RPBE has no dispersion, so it binds large fragments too weakly, to the slab and to each other. A star marks what is adsorbed. Energies are electronic, with no zero-point energy unless they say so. PET-MAD ran with D3 dispersion. The slab is Ni56Si64, with its lowest 68 atoms held, in a cell of 1.54 nm² by 30 Å, with a dipole correction. Its k-mesh is 2×2 shifted for structures and 3×3 shifted for energies, which are extrapolated from a Gaussian smearing of 0.2 eV. Each energy had a search for lower electronic states. rev-vdW-DF2's also tested for a magnet, and the other methods have spin only where it found one. In a bond or a structure the slab's atoms are marked (s) and the layer's (l), and z is from the slab's highest atom under the layer alone. Atoms count as bonded within 1.22 times the sum of their covalent radii plus 0.1 Å, and hollows of different stacking aren't told apart. Wavenumbers are with the slab held still, so by the reduced mass the stretch of a bond to one of its atoms is too low, by up to about half where that atom is much the lighter. The layer is held still too, so the stretch of a heavy atom's bond to one of its light atoms can be several times too low. The layer's copies are spectators, and whatever the equation names is added to them. Every structure has that same count, which stay whole on the slab but are arranged anew, and its energy is taken against the layer alone, as its own search arranged it, which needn't be the lowest way. What is added can squeeze the spectators into the rest of a small cell, which can cost more than on a wide face at this coverage. Only a metal atom that is added, bare or in a complex, may bond to spectators, and not if one of its ligands is their like. Any other bond to one counts as another species, and so as another step. Whether such a layer would form, or last at a process's temperature, isn't tested here. Each reactant and product is at its lowest found, in a cell of its own with the whole layer. But Ni(iPr-dad)2* was sought by landing the free molecule, so a lower form may lie behind a barrier. A path may pass through such a form, and the values still count from the given one.", "the_layer_alone_in_rev-vdW-DF2": {"copies_by_their_bonds": {"H to 1 Si": 4}}, "search": "The learned potential PET-MAD began 64 scans, tried tops in 96 further arrangements of the spectators, and refined the lowest. DFT tried 3 of its lowest paths, and a lower one may exist. Moves between sites, of the spectators too, are taken to be faster than the step.", "known_errors": ["Against 15 barriers of small molecules on Ru, Rh, Ir and NiAl, derived from measurements (three are those of functionals that match molecular beams, one of them RPBE), the mean absolute error was 0.41 eV (46% of the mean size) in rev-vdW-DF2, 0.50 (55%) in r²SCAN+rVV10, 0.35 (39%) in optB88-vdW and 0.16 (18%) in RPBE. On average rev-vdW-DF2 put the 7 from the gas 0.56 eV (77%) too low, the 5 splittings on the surface 0.29 eV (31%) too low and the 3 recombinations 0.28 eV (22%) too high. In rev-vdW-DF2, 29 differences between them of over 0.2 eV (0.87 on average) were 58% off, and 86% had the right sign. So rev-vdW-DF2 missed our pass mark (0.2 eV and 25%, with differences under 50% off and 85% right in sign). RPBE met it. Trends between faces are barely tested. No measured case had a halogen, a precursor or a large ligand, or was on Mo or a silicide.", "In all 26 whole reactions that were checked against tabulated enthalpies (of metal halides, carbonyls and RuO₄), all four methods put the way from the gaseous precursor to the film too far uphill, by a mean 1.6 to 1.9 eV a molecule (47% to 57% of the mean size). Their spread doesn't show this error, and how it's shared among the steps is unknown.", "That check is of clean faces. Among spectators only two values were checked, water's binding among O on Ru and CO's barrier to burning among O on Rh (with 0.44 of a layer, against the measured 0.5), and the mean absolute error was 0.18 eV (20% of the mean size) in rev-vdW-DF2, 0.33 (37%) in r²SCAN+rVV10, 0.18 (21%) in optB88-vdW and 0.27 (30%) in RPBE. These are too few for a pass.", "A lower arrangement may exist. A fragment that is no step's reactant has seldom had such a start.", "Of 161 random states and tops on covered faces, a search twice as long from another seed found one lower by over 0.1 eV for 29 (18%), by 1.12 eV at most, and only a higher one for 25. It found one for 1 of the 2 that had none.", "In 14 random cases with no spin in the narrower cells, VASP's r²SCAN+rVV10 gave the saddles' heights over their two ends within 0.008 eV of this program's on average (1.0% of their mean size), and 0.04 eV at worst."], "outcome": "The top is a saddle that was converged on DFT's forces, with a negative curvature along its mode. DFT relaxations from its two sides gave the structures before and after it. Those could stop at 0.05 eV/Å, so either may be a shelf and no true minimum. It's the highest point of a path of several stages, not all of which DFT followed. The saddle's mode hardly changes the reacting Ni–N distance, so it's mainly another motion, such as a turn, a slide or an approach to the slab.", "top_above_the_reactants_eV": {"covered": {"rev-vdW-DF2": 0.96, "r²SCAN+rVV10": 0.85, "optB88-vdW": 1.01, "RPBE": 1.75, "range": "0.90 eV, 79% of their mean size (0.16 eV without RPBE)"}}, "top_above_the_free_molecule_eV": {"covered": {"rev-vdW-DF2": -0.37, "r²SCAN+rVV10": -0.6, "optB88-vdW": -0.57, "RPBE": 2.3, "range": "2.90 eV, 302% of their mean size (0.23 eV without RPBE)", "signs": "differ, but only by RPBE's"}, "clean": {"rev-vdW-DF2": -1.93, "r²SCAN+rVV10": -2.17, "optB88-vdW": -2.13, "RPBE": 0.63}}, "rise_of_the_top_from_the_clean_face_eV": {"rev-vdW-DF2": 1.56, "r²SCAN+rVV10": 1.58, "optB88-vdW": 1.56, "RPBE": 1.67, "range": "0.11 eV, 7% of their mean size (0.02 eV without RPBE)", "signs": "agree"}, "rates": {"about": "By transition-state theory, at kT/h over the highest in free energy of the top and the two sides, with no tunnelling, diffusion or count of equivalent paths. Where two fragments meet, a constant is per site, and is to be multiplied by both coverages. The adsorbate's atoms vibrate harmonically on a rigid slab, with imaginary modes and those under 50 cm⁻¹ raised to that, which understates the entropy of what is loosely bound. They leave out the layer's own vibrations and the entropy of its arrangements. The products apart have no energy here, so no rise to them is counted.", "°C": [200, 300, 400], "forward": {"rev-vdW-DF2_zero_point_change_to_the_top_eV": -0.05, "rev-vdW-DF2_prefactor_over_the_top_at_300_°C_per_s": "5.5e+11", "log10_rate_constant_per_s": {"rev-vdW-DF2": [2.0, 3.7, 5.0], "r²SCAN+rVV10": [3.2, 4.7, 5.8], "optB88-vdW": [1.4, 3.3, 4.6], "RPBE": [-6.5, -3.3, -1.0], "range": [9.7, 8.0, 6.8], "range_without_RPBE": [1.8, 1.4, 1.2]}}, "from_the_gas": {"about": "Of an ideal gas that is trapped at every collision, and then either leaves or takes this step, on 15 sites a nm². It assumes a free way to where the path begins, which may be a ready hole in the layer, so the real chance may be orders of magnitude lower.", "collisions_per_site_and_s_at_10_Pa": [4400.0, 4000.0, 3700.0], "log10_chance_per_collision_if_the_way_in_is_free": {"rev-vdW-DF2": [-3.9, -4.4, -4.8], "r²SCAN+rVV10": [-1.4, -2.4, -3.0], "optB88-vdW": [-1.8, -2.7, -3.3], "RPBE": [-32.3, -27.9, -24.8], "range": [30.9, 25.5, 21.8], "range_without_RPBE": [2.5, 2.0, 1.8]}}}, "in_rev-vdW-DF2": {"apart": {"Ni(iPr-dad)2*": "no bond to the slab"}, "along_the_path": {"before": {"eV_against_the_top_on_the_structures_mesh": -0.16, "parting_Ni1–N43_Å": 2.12, "bonded": "Ni to 1 Ni and 2 Si; N to 1 Si (×2); C to 1 Ni (×2)"}, "top": {"eV_against_the_top_on_the_structures_mesh": 0.0, "parting_Ni1–N43_Å": 2.22, "bonded": "Ni to 1 Ni and 2 Si; N to 1 Si (×2); C to 1 Ni"}, "after": {"eV_against_the_top_on_the_structures_mesh": -0.53, "parting_Ni1–N43_Å": 4.01, "bonded": "Ni to 2 Ni and 2 Si; N to 1 Si (×2); C to 1 Ni (×2)"}}, "at_the_top": {"bonds_to_the_slab_Å": {"Ni1–Ni(s)": [2.41], "Ni1–Si(s)": [2.59, 2.66], "N38–Si(s)": [1.86], "C39–Ni(s)": [2.23], "N43–Si(s)": [1.83]}, "own_bonds_Å": {"C2–C6": 1.53, "C6–C8": 1.54, "C6–N12": 1.47, "N12–C13": 1.28, "C13–C15": 1.46, "Ni1–N17": 1.92, "C15–N17": 1.31, "N17–C18": 1.51, "C18–C20": 1.53, "C18–C24": 1.53, "C28–C32": 1.52, "C32–C34": 1.54, "C32–N38": 1.5, "N38–C39": 1.44, "C39–C41": 1.39, "Ni1–N43": 2.22, "C41–N43": 1.4, "N43–C44": 1.51, "C44–C46": 1.53, "C44–C50": 1.52}, "bader_charge_e": -1.01, "bader_charges_e": {"Ni1": 0.47, "C2": 0.01, "C6": 0.35, "C8": 0.03, "N12": -1.05, "C13": 0.64, "C15": 0.56, "N17": -1.05, "C18": 0.28, "C20": 0.02, "C24": 0.02, "C28": 0.01, "C32": 0.33, "C34": 0.01, "N38": -1.3, "C39": 0.23, "C41": 0.32, "N43": -1.35, "C44": 0.3, "C46": 0.01, "C50": 0.01}, "work_function_eV": {"the_layer_alone": 4.91, "with_it": 3.4}, "moment_of_the_cell_μB": 0.48, "wavenumbers_cm-1": "59i 45 51 58 70 78 80 84 90 91 98 105 117 119 129 139 147 155 169 189 199 203 219 221 230 236 240 244 248 254 267 275 294 316 320 327 335 362 376 388 397 408 418 428 440 480 488 515 530 564 603 677 706 742 788 809 839 840 856 869 887 892 898 900 901 905 922 924 925 932 939 945 957 993 1008 1060 1091 1099 1104 1106 1112 1124 1133 1143 1144 1149 1155 1159 1222 1272 1288 1295 1302 1304 1310 1325 1332 1336 1340 1342 1345 1354 1356 1358 1362 1363 1374 1401 1416 1419 1427 1429 1430 1432 1434 1438 1441 1441 1443 1446 1451 1455 1458 1462 1483 1509 1613 2882 2886 2890 2899 2925 2932 2934 2941 2941 2943 2946 2950 2972 2981 2990 2991 2996 3001 3005 3006 3006 3009 3011 3011 3020 3022 3025 3029 3034 3037 3055 3096", "to_the_nearest_spectators_Å": ["H36–H(l) 1.82", "H53–H(l) 2.24", "H22–H(l) 2.26"], "structure_Å": "Ni1 0.00 0.00 1.62; C2 -2.40 -1.96 6.72; H3 -3.33 -2.27 7.22; H4 -1.68 -1.69 7.51; H5 -2.01 -2.82 6.17; C6 -2.70 -0.78 5.80; H7 -3.55 -1.06 5.15; C8 -3.12 0.46 6.61; H9 -2.30 0.74 7.29; H10 -4.01 0.23 7.21; H11 -3.34 1.32 5.96; N12 -1.64 -0.37 4.87; C13 -0.42 -0.55 5.22; H14 -0.15 -1.03 6.18; C15 0.77 -0.10 4.51; H16 1.64 -0.05 5.19; N17 0.96 0.26 3.26; C18 2.33 0.87 3.06; H19 2.36 1.15 1.99; C20 2.49 2.14 3.88; H21 1.67 2.85 3.66; H22 3.44 2.63 3.62; H23 2.49 1.94 4.96; C24 3.46 -0.14 3.28; H25 4.41 0.32 2.96; H26 3.56 -0.43 4.34; H27 3.31 -1.04 2.67; C28 1.11 -3.52 2.73; H29 1.12 -4.43 2.12; H30 1.74 -2.76 2.25; H31 1.57 -3.77 3.70; C32 -0.30 -3.01 2.97; H33 -0.22 -2.20 3.72; C34 -1.16 -4.10 3.62; H35 -2.08 -3.70 4.07; H36 -1.43 -4.89 2.90; H37 -0.58 -4.57 4.43; N38 -0.92 -2.34 1.78; C39 -2.32 -2.11 1.96; H40 -2.93 -2.94 2.34; C41 -2.87 -0.85 2.10; H42 -3.88 -0.76 2.50; N43 -2.19 0.32 1.73; C44 -2.69 1.65 2.25; H45 -2.88 2.26 1.34; C46 -1.64 2.40 3.06; H47 -2.02 3.41 3.28; H48 -0.71 2.51 2.50; H49 -1.43 1.88 4.01; C50 -4.02 1.57 3.00; H51 -3.93 0.97 3.92; H52 -4.32 2.59 3.27; H53 -4.83 1.15 2.38; Ni(s) 0.13 -0.40 -0.75; Si(s) 0.43 1.97 -0.12; Si(s) -1.97 0.03 -0.06; Si(s) -0.78 -2.48 -0.07; Ni(s) -3.17 -2.02 -0.10; H(l) -1.14 -5.92 1.43; H(l) -5.71 -0.54 1.20; H(l) 3.47 3.21 1.44"}}, "notes": ["Ni(iPr-dad)2* is bound differently on the clean face (Ni to 1 Si; N to 1 Si (×2); C to 1 Si), so the two faces' values are of unlike states.", "The two faces' tops are bound in unlike ways, so their difference includes a change of path.", "In RPBE the reactant lies above the free molecule at this structure, so barriers and rates from that state mean little there."], "doubts": ["The barrier to getting through the layer from the gas has no estimate here, and may be what limits this step."], "run_times": ["a search for a fragment's layers with the learned potential PET-MAD (157 atoms): 5,716 s on 16 vCPUs (Intel Xeon).", "anneals by molecular dynamics, and relaxations with a learned potential, and not DFT (124 atoms): 100 s on one shared H100.", "relaxations with a learned potential, and not DFT (124 atoms): 1 s on one shared H100.", "rev-vdW-DF2 relaxation of a slab in our DFT code, 5 runs (124 atoms): 77 to 244 s each on 16 vCPUs (AMD EPYC, Intel Xeon).", "rev-vdW-DF2 single point on a slab in our DFT code, with a search for lower electronic states, 3 runs (124 atoms): 52 to 559 s each on 16 vCPUs (AMD EPYC, Intel Xeon).", "a search for a fragment's poses with the learned potential PET-MAD (173 atoms): 2,710 s on 16 vCPUs (Intel Xeon).", "a search for a step's saddles with the learned potential PET-MAD, 2 runs (173 to 177 atoms): 7,038 to 9,690 s each on 16 vCPUs (AMD EPYC, Intel Xeon).", "a search for a fragment's poses among spectators with the learned potential PET-MAD (177 atoms): 1,121 s on 16 vCPUs (AMD EPYC).", "rev-vdW-DF2 search for a saddle and its ends in our DFT code, with the learned potential PET-MAD choosing the steps (177 atoms): 8,784 s on 16 vCPUs (AMD EPYC).", "r²SCAN+rVV10 single point on a slab in our DFT code, with a search for lower electronic states (124 atoms): 344 s on 16 vCPUs (AMD EPYC).", "optB88-vdW single point on a slab in our DFT code, with a search for lower electronic states (124 atoms): 155 s on 16 vCPUs (Intel Xeon).", "RPBE single point on a slab in our DFT code, with a search for lower electronic states (124 atoms): 99 s on 16 vCPUs (Intel Xeon).", "rev-vdW-DF2 single point on a slab in our DFT code, with a search for lower electronic states (177 atoms): 284 s on 32 vCPUs (AMD EPYC).", "r²SCAN+rVV10 single point on a slab in our DFT code, with a search for lower electronic states (177 atoms): 384 s on 32 vCPUs (AMD EPYC).", "optB88-vdW single point on a slab in our DFT code, with a search for lower electronic states (177 atoms): 332 s on 32 vCPUs (AMD EPYC).", "RPBE single point on a slab in our DFT code, with a search for lower electronic states (177 atoms): 250 s on 32 vCPUs (AMD EPYC).", "rev-vdW-DF2 force constants of an adsorbate by finite differences in our DFT code, 9 runs (177 atoms): 1,862 to 6,698 s each on 16 vCPUs (AMD EPYC, Intel Xeon)."]}